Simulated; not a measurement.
{"formula": "YTaO4", "space_group": "P2_1/c", "property": "Bader charges", "method": {"name": "r²SCAN, with Bader's analysis of the density", "program": "our DFT code", "known_error": "In our tests on over 100 crystals, our DFT code's and VASP's mean charges of an element differed by 0.01 e in the median, and by about 0.3 e at most, in perchlorates, where our DFT code's match a calculation with all the electrons."}, "notes": ["A Bader charge is not an oxidation state: in a salt it's usually smaller, and in an alloy it also counts how the atoms share the space.", "Our own script averages the atoms' charges, and gives any maximum of the density on a bond between two like atoms of a non-metal or metalloid to those atoms.", "The values leave out spin–orbit coupling.", "The remaining notes are on the crystal's structure and ground state.", "In a wide-gap oxide of Ti, V, Nb, Ta, Mo or W, the gap in r²SCAN is typically 0 to 15% below the measured edge of absorption, by our tests."], "caution": "The crystal's structure or ground state is in some doubt; see the notes after the results.", "values": {"mean_charges_e": {"Y": 2.28, "Ta": 3.05, "O": -1.33}, "mean_basin_volumes_Å3": {"Y": 12.6, "Ta": 9.1, "O": 14.2}}, "structure": {"cell": {"a": 5.847, "b": 4.958, "c": 5.769, "beta": 110.11}, "sites": [["Y", "2a", 0, 0, 0], ["Ta", "2d", 0.5, 0, 0.5], ["O", "4e", 0.1766, 0.1584, 0.3821], ["O", "4e", 0.3793, 0.715, 0.6844]], "relaxed_in": "r²SCAN", "starting_structure": "a calculated one from the Alexandria database"}, "ground_state": {"method": "r²SCAN", "program": "our DFT code", "energy_above_hull_meV_per_atom": 83, "magnetic_order": "none"}, "notes_on_the_results": {"notes": ["The remaining notes are on the crystal's structure and ground state.", "The crystal lies 83 meV per atom above another structure of this formula, a measured one (COD 1535553) in space group P2/c."]}, "run_times": {"this_property": ["Our DFT code, r²SCAN single point with Bader charges (12 atoms, 240 k-points): 18 s on 4 vCPUs (AMD EPYC)."]}}